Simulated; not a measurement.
{"formula": "K3CeU2Te6", "space_group": "C2/m", "property": "magnetic ground state among collinear orders", "method": {"name": "r²SCAN+rVV10", "program": "dft", "known_error": "On compounds of Ce, Yb and the actinides in our tests, it told rightly whether a magnet has a net moment or is an antiferromagnet in 29 of 41, and gave moments to 30 of 43 that have no magnetic order. Its competing phases and elements may have used any of our builds. Put on one zero, their energies agreed within 0.13 meV per atom in nine of ten, but about one magnetic run in fifty ended in another state."}, "notes": ["The moments are spins alone, and a site's is that within a sphere whose radius is about 0.4 of its atom's shortest bond.", "A label such as Te2 counts that element's sites, in the structure's order.", "The values with spin–orbit coupling rest on a further run, with no atom moved and the spins started along c. All the others leave it out. A small change in Ce's spin doesn't show that the coupling matters little.", "r²SCAN leaves the 4f electron of trivalent Ce at the Fermi level, which can make an insulator a metal. A partly filled 4f shell has several states in r²SCAN, and a calculation can end in one that is up to 0.1 eV per atom above the lowest.", "A partly filled 5f shell has several states in r²SCAN, and a calculation can end in one that is up to 0.1 eV per atom above the lowest, with another gap and another ranking of the magnetic orders.", "The moments on uranium are the spins alone, without the orbital moment, which opposes the spin and is usually as large or larger. The real moments on uranium, and their order, may be quite different, or they may vanish.", "The fillings of the 5f orbitals in these states weren't compared, so some of the difference between them may not be a coupling of the spins.", "Beside the open 4f shell of trivalent Ce, Eu or Yb, the gap in r²SCAN+rVV10 usually opens at the 4f levels, and was 4 to 8 times too narrow in our tests on five oxides.", "With spin–orbit coupling a gap in r²SCAN+rVV10 is usually too narrow, so it needn't be nearer the real one than the gap without.", "The moment on Ce is the spin alone, without the orbital moment, which opposes the spin and is usually larger."], "caution": "Some of these results are doubtful; see the notes after them.", "values": {"magnetic_order": "antiferromagnetic", "kind_of_order_is_decided_in_this_method": true, "net_moment_μB_per_formula_unit": 0.0, "site_moments_μB": {"Ce": [1.07, -1.07], "U": [2.78, -2.78], "Te2": [0.04, -0.04, 0.0]}, "with_spin_orbit": {"sizes_of_spin_moments_μB": {"Ce": 1.07, "U": 2.64}}, "without_it_on_the_same_k_points": {"sizes_of_spin_moments_μB": {"Ce": 1.07, "U": 2.78}}, "list_of_orders": [{"order": "the ground state's order (spins opposed in half of the U–U pairs at 4.59 Å, all at 4.61 Å, half at 8.53 Å and 1/3 of the Ce–U pairs at 4.60 Å)", "energy_meV_per_magnetic_atom": -65}, {"order": "spins opposed in half of the U–U pairs at 4.59 Å, all at 4.61 Å, half at 8.53 Å and 2/3 of the Ce–U pairs at 4.60 Å", "energy_meV_per_magnetic_atom": -63}, {"order": "spins opposed in none of the U–U pairs at 4.59 Å, all at 4.61 Å, none at 8.53 Å and half of the Ce–U pairs at 4.60 Å", "energy_meV_per_magnetic_atom": -59}, {"order": "spins opposed in all of the U–U pairs at 4.59 Å, none at 4.61 Å, all at 8.53 Å and 1/3 of the Ce–U pairs at 4.60 Å", "energy_meV_per_magnetic_atom": -49}, {"order": "parallel spins", "energy_meV_per_magnetic_atom": 0}, {"order": "Ce opposed to U (spins opposed in none of the U–U pairs at 4.59 Å, none at 4.61 Å, none at 8.53 Å and all of the Ce–U pairs at 4.60 Å)", "energy_meV_per_magnetic_atom": 72}]}, "structure": {"cell": {"a": 7.985, "b": 13.831, "c": 8.519, "beta": 108.21}, "sites": [["K", "2a", 0, 0, 0], ["K", "4g", 0, 0.3343, 0], ["Ce", "2d", 0, 0.5, 0.5], ["U", "4h", 0, 0.167, 0.5], ["Te", "4i", 0.2369, 0, 0.7177], ["Te", "8j", 0.2406, 0.3323, 0.7183]], "relaxed_in": "r²SCAN+rVV10", "starting_structure": "a calculated one from the Alexandria database"}, "ground_state": {"method": "r²SCAN+rVV10", "program": "dft", "energy_above_hull_meV_per_atom": 0}, "notes_on_the_results": {"notes": ["By their coarse meshes of k-points, the list's energies can be several meV off.", "U spins are opposed in 2/3 of the U–U pairs at 4.61 Å. Ce spins are opposed in 2/3 of the Ce–Ce pairs at 7.99 Å and in all at 8.52 Å. The spins form (1 1 −1) layers 2.0 Å apart, three up and three down.", "This is the lowest state found from 14 collinear starts. The list's distances and energies, per Ce or U atom, are from rougher runs with fewer k-points, on the structure relaxed from parallel spins. With the two compared states relaxed and with the full k-points, this state lies 23 meV per Ce or U atom below parallel spins. The list leaves out further states, from −39 up.", "The list's differences are far larger than the final runs', so its states probably have other fillings of the orbitals, and those differences aren't couplings of the spins.", "The ground state's band edges weren't searched for again with spin–orbit coupling, so its gap with that may be too wide."]}}